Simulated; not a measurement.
{"formula": "KVOF3", "space_group": "Pnma", "property": "Bader charges", "method": {"name": "r²SCAN+U (U = 1 eV on V), with Bader's analysis of the density", "program": "our DFT code", "known_error": "In our tests on over 100 crystals, our DFT code's and VASP's mean charges of an element differed by 0.01 e in the median, and by about 0.3 e at most, in perchlorates, where our DFT code's match a calculation with all the electrons."}, "notes": ["A Bader charge is not an oxidation state: in a salt it's usually smaller, and in an alloy it also counts how the atoms share the space.", "Our own script averages the atoms' charges, and gives any maximum of the density on a bond between two like atoms of a non-metal or metalloid to those atoms.", "The remaining notes are on the crystal's structure and ground state.", "In our tests on five chlorides and bromides, the gap in r²SCAN with a U was up to 1.5 eV too narrow. We have tested no fluoride, whose gap may be several eV too narrow.", "r²SCAN+U can choose the wrong magnetic order, or give one to a crystal that really has none.", "A U can give moments to a compound with one d electron that really has none, as it does the metal SrVO₃, and VO₂, whose ions really pair."], "structure": {"cell": {"a": 7.185, "b": 7.531, "c": 13.127}, "sites": [["K", "4c", 0.0895, 0.25, 0.1036], ["K", "4c", 0.3259, 0.25, 0.6419], ["V", "8d", 0.135, 0.0038, 0.3953], ["O", "8d", 0.1217, 0.038, 0.2755], ["F", "4c", 0.2, 0.25, 0.4385], ["F", "4c", 0.4304, 0.25, 0.8911], ["F", "8d", 0.1159, 0.0541, 0.9185], ["F", "8d", 0.1229, 0.5372, 0.5615]], "relaxed_in": "r²SCAN+U (U = 1 eV on V)", "starting_structure": "a calculated one from the Materials Project"}, "values": {"mean_charges_e": {"K": 0.91, "V": 2.23, "O": -0.87, "F": -0.76}, "mean_basin_volumes_Å3": {"K": 19.1, "V": 7.3, "O": 18.8, "F": 14.0}}, "ground_state": {"method": "r²SCAN+U", "program": "our DFT code", "energy_above_hull_meV_per_atom": 0, "magnetic_order": "antiferromagnetic"}, "run_times": {"this_property": ["Our DFT code, r²SCAN+U single point with Bader charges (48 atoms, 72 k-points, spin-polarised): 93 s on 16 vCPUs (AMD EPYC)."]}}